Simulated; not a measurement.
{"material": "amorphous SiO₂/largely crystalline HfO₂ with an oxide layer of 50% Sc and 50% Te", "family": "dipole layers between amorphous silica and largely crystalline hafnia", "design": {"dopant": "Sc", "codopant": "Te", "share": 50}, "added_cations_1e14_per_cm2": {"Sc": 3.63, "Te": 3.63}, "method": "Learned potentials made this structure. NEP89 quenched the two films, and PET-MAD relaxed them, and then, with every mass set to 25 u, melted the middle of the stack at 5000 K, held it at 3200 K for 4.5 ps, cooled it to 1400 K in 9 ps and then to 100 K, and relaxed it. r²SCAN at 500 eV (PAW, Γ point, dipole correction) then relaxed it for up to 12 steps, towards 0.12 eV/Å. Atoms tagged 0 stayed where the potentials put them, and those tagged 2 moved as one body. The undoped stacks' and crystalline oxides' values were calculated beforehand in the DFT code, with the same PAW files. A threshold shift is the vacuum step of a blank, which is the same stack with a layer of HfO₂, less this stack's.", "check_against_measurements": "This method missed its check: for six elements, differences between mean shifts were 0.32 V off, where 0.25 was allowed and predicting no change gives 0.44. That supports a large change's direction, and not its size. The other quantities are unchecked. Measured with Sc alone, in other stacks: −0.05 V for a whole film of its oxide, with fixed charge taken out (Adachi et al., ECS Transactions 11(4), 157, 2007). No measured shift was compared for Te.", "limits": "There is no silicon channel, gate metal or fixed charge, and the layer was put at the interface by hand. The potentials have no explicit long-range electrostatics. PET-MAD's energies favour large dipoles more than r²SCAN's do, so it probably exaggerates differences between layers. The slab's free faces can set its gap. The melt's height is fixed by an assumed volume for each oxide, which the added thickness mostly repeats.", "note": "This is one small glass. Its step scatters from glass to glass by 0.6 to 1.2 V, depending on the layer, so only the mean of many is a prediction. A state's shares are as the DFT code divides it among the atoms, and another division would give other shares.", "zero_of_the_shifts": "The blank only adds HfO₂ to HfO₂, which should shift nothing, yet its vacuum step lies 0.26 ± 0.05 V from that of the stack with no layer, for an unknown cause. So the zero of these shifts is unsure by about that much, and those from the blank were mostly more negative than the measured ones.", "threshold_shift_of_all_cells_V": {"mean": -0.511, "standard_error": 0.065, "cells": 126, "mean_from_the_stack_with_no_layer": -0.248}, "r2SCAN": {"vacuum_step_hafnia_less_silica_eV": -1.55, "slab_gap_eV": 3.758, "highest_filled_state_shares": {"O": 0.79, "Si": 0.01, "Hf": 0.01, "Sc": 0.02, "Te": 0.18}, "lowest_empty_state_shares": {"O": 0.42, "Si": 0.0, "Hf": 0.09, "Sc": 0.01, "Te": 0.48}, "threshold_shift_V": -0.02, "largest_force_left_eV_per_angstrom": 0.025, "dopants": {"Sc": {"effective_coordination_number": 4.99, "oxygen_bond_angstrom": 2.08, "share_of_its_oxygens_on_Si": 0.06, "share_of_its_oxygens_on_Hf": 0.72}, "Te": {"effective_coordination_number": 3.44, "oxygen_bond_angstrom": 1.937, "share_of_its_oxygens_on_Si": 0.08, "share_of_its_oxygens_on_Hf": 0.69}}, "Si_O_Si_bridges": 46, "oxygens_on_one_Si": 4, "O_O_bonds": 0}, "structure_from_the_learned_potentials": {"cell_angstrom": [10.5, 10.5, 29.0], "elements": "O Si Si O O Si Si O O Si O O O O O O Si Si O O O O O Si O O O O O Si O O Si Si Si O O O O O Si O Si O O Si O Si O O O O O O Si Si Si O Si O Si O O O O O Si Si Si O O O O O O O Hf O O Hf Hf O Hf O Hf O O Hf O O O Hf O O Hf O Hf O O Hf O O O O Hf O O O Hf Hf O O O Hf O Hf O Hf O O O Hf O Hf O Hf O O O Hf O O Hf O O Hf O Hf O O O Hf O O O O O Sc Te Sc O Te O O O O Sc O O O Te Te O O Sc O", "tags": "0111011010010010000011001111000001011000110100110100011000110100110110001221211212112121121222211112112222122112222121112112211212111221221121221111111111111111111111", "positions_angstrom": [[3.617, 1.126, 7.173], [0.189, 0.867, 11.404], [7.938, 0.758, 11.594], [7.972, 0.868, 9.972], [2.63, 7.328, 5.346], [7.025, 5.439, 11.383], [2.646, 2.477, 11.252], [6.095, 4.151, 5.584], [1.707, 2.857, 16.224], [1.507, 3.139, 5.969], [9.418, 0.23, 5.8], [2.052, 8.246, 9.864], [2.141, 4.634, 5.73], [0.182, 6.115, 5.792], [5.998, 2.737, 9.907], [10.441, 2.784, 5.637], [6.279, 2.517, 5.774], [1.749, 6.162, 6.122], [7.219, 9.412, 6.652], [8.988, 1.961, 7.723], [1.822, 7.939, 15.258], [9.249, 4.735, 17.697], [2.459, 2.173, 5.073], [8.832, 9.543, 6.753], [6.288, 4.132, 11.977], [4.397, 8.17, 10.947], [9.188, 7.687, 10.689], [1.492, 2.718, 20.313], [9.32, 8.074, 6.357], [2.61, 7.685, 8.442], [4.846, 8.746, 6.113], [6.202, 2.205, 7.373], [6.778, 5.261, 6.574], [9.349, 8.745, 11.919], [9.443, 6.507, 6.728], [0.037, 1.234, 9.816], [9.729, 2.963, 16.017], [1.699, 2.822, 7.564], [9.465, 6.393, 8.36], [7.808, 2.2, 5.322], [1.224, 5.352, 11.735], [6.03, 6.294, 10.44], [3.26, 8.761, 5.89], [0.411, 5.665, 10.371], [5.09, 1.649, 5.057], [9.194, 1.832, 6.098], [2.792, 1.87, 9.742], [2.787, 8.043, 11.334], [9.324, 9.931, 8.252], [8.36, 5.193, 10.5], [3.969, 6.852, 8.756], [2.619, 8.9, 7.368], [6.53, 4.688, 8.074], [0.07, 9.762, 11.57], [5.716, 2.703, 11.493], [3.077, 2.262, 8.2], [6.088, 8.315, 7.019], [6.265, 6.781, 6.529], [9.48, 6.26, 9.962], [1.577, 1.467, 11.984], [3.602, 1.123, 5.542], [4.156, 2.492, 11.859], [8.343, 5.433, 6.229], [1.749, 6.509, 7.73], [7.986, 9.68, 12.02], [9.622, 7.996, 13.313], [5.746, 3.326, 8.451], [9.215, 0.902, 8.932], [5.152, 7.426, 9.716], [5.972, 8.356, 8.652], [3.092, 10.142, 5.04], [4.138, 3.494, 8.3], [7.51, 7.42, 15.118], [0.351, 7.953, 21.937], [0.4, 9.704, 23.892], [5.138, 5.815, 14.478], [1.766, 9.702, 22.417], [6.864, 9.666, 20.306], [3.802, 1.214, 18.976], [7.015, 2.696, 22.435], [8.058, 6.331, 18.6], [5.603, 0.951, 21.947], [5.607, 0.814, 19.811], [0.871, 10.242, 15.243], [9.606, 4.447, 23.527], [4.017, 0.642, 14.294], [8.458, 9.7, 23.957], [5.604, 4.518, 19.767], [6.798, 7.956, 18.314], [8.126, 4.446, 22.149], [9.551, 6.115, 19.944], [7.015, 6.197, 22.435], [3.201, 9.701, 23.951], [8.46, 6.2, 23.957], [1.766, 2.702, 22.414], [9.528, 9.831, 19.785], [5.367, 7.922, 19.813], [0.184, 5.329, 13.0], [6.374, 2.692, 20.247], [7.018, 9.698, 22.431], [1.331, 0.997, 18.142], [3.535, 10.217, 16.714], [5.645, 2.696, 23.908], [5.599, 4.445, 21.949], [1.764, 6.203, 22.417], [2.881, 7.953, 22.133], [7.973, 4.747, 15.156], [8.129, 7.948, 22.144], [9.605, 7.949, 23.527], [2.872, 2.645, 17.916], [6.887, 6.183, 20.28], [5.6, 7.942, 21.948], [8.459, 2.696, 23.96], [9.607, 0.949, 23.526], [5.645, 6.194, 23.908], [0.21, 7.981, 19.735], [0.349, 4.451, 21.935], [0.232, 1.024, 19.865], [6.611, 1.503, 12.137], [9.363, 10.307, 16.986], [0.402, 2.702, 23.893], [2.91, 9.712, 18.627], [6.74, 4.833, 18.041], [4.348, 4.45, 23.529], [5.644, 9.698, 23.898], [9.147, 6.219, 14.09], [1.298, 8.426, 18.049], [2.883, 0.95, 22.131], [9.512, 2.587, 19.572], [4.348, 7.949, 23.529], [1.57, 6.394, 20.187], [3.843, 7.886, 18.388], [0.034, 4.257, 19.875], [2.879, 4.454, 22.133], [0.401, 6.2, 23.893], [8.05, 9.636, 18.394], [0.354, 0.956, 21.935], [4.349, 0.949, 23.528], [1.549, 9.705, 20.274], [6.618, 0.525, 18.109], [8.132, 0.948, 22.14], [0.6, 4.541, 16.479], [3.202, 2.701, 23.944], [3.202, 6.203, 23.948], [3.929, 4.134, 18.727], [2.025, 3.957, 11.462], [4.254, 8.109, 14.945], [0.262, 1.183, 16.348], [6.034, 7.405, 13.965], [0.176, 8.517, 16.344], [10.325, 6.295, 15.718], [3.071, 6.515, 14.853], [4.399, 6.153, 20.108], [4.339, 9.634, 20.087], [9.336, 7.846, 18.048], [2.544, 9.046, 12.531], [2.943, 6.07, 18.714], [4.438, 2.384, 16.599], [2.373, 6.525, 11.848], [7.472, 6.236, 12.732], [7.953, 3.641, 16.634], [4.956, 0.713, 15.903], [2.605, 5.664, 16.528], [9.332, 1.447, 12.143], [2.615, 9.664, 14.388], [1.318, 4.426, 18.322]]}, "structure_after_r2SCAN": {"cell_angstrom": [10.5, 10.5, 29.0], "elements": "O Si Si O O Si Si O O Si O O O O O O Si Si O O O O O Si O O O O O Si O O Si Si Si O O O O O Si O Si O O Si O Si O O O O O O Si Si Si O Si O Si O O O O O Si Si Si O O O O O O O Hf O O Hf Hf O Hf O Hf O O Hf O O O Hf O O Hf O Hf O O Hf O O O O Hf O O O Hf Hf O O O Hf O Hf O Hf O O O Hf O Hf O Hf O O O Hf O O Hf O O Hf O Hf O O O Hf O O O O O Sc Te Sc O Te O O O O Sc O O O Te Te O O Sc O", "tags": "0111011010010010000011001111000001011000110100110100011000110100110110001221211212112121121222211112112222122112222121112112211212111221221121221111111111111111111111", "positions_angstrom": [[3.617, 1.126, 7.173], [0.253, 0.899, 11.355], [8.009, 0.765, 11.592], [8.014, 0.871, 9.975], [2.63, 7.328, 5.346], [7.114, 5.437, 11.375], [2.719, 2.488, 11.223], [6.095, 4.151, 5.584], [2.145, 3.068, 16.096], [1.507, 3.139, 5.969], [9.418, 0.23, 5.8], [2.079, 8.278, 9.854], [2.141, 4.634, 5.73], [0.182, 6.115, 5.792], [6.046, 2.753, 9.903], [10.441, 2.784, 5.637], [6.279, 2.517, 5.774], [1.749, 6.162, 6.122], [7.219, 9.412, 6.652], [8.988, 1.961, 7.723], [2.212, 8.123, 15.174], [9.731, 4.9, 17.625], [2.459, 2.173, 5.073], [8.832, 9.543, 6.753], [6.365, 4.141, 11.984], [4.455, 8.159, 10.936], [9.242, 7.676, 10.67], [2.049, 2.955, 20.102], [9.32, 8.074, 6.357], [2.61, 7.685, 8.442], [4.846, 8.746, 6.113], [6.202, 2.205, 7.373], [6.778, 5.261, 6.574], [9.455, 8.766, 11.859], [9.443, 6.507, 6.728], [0.073, 1.28, 9.776], [10.156, 3.171, 15.914], [1.699, 2.822, 7.564], [9.465, 6.393, 8.36], [7.808, 2.2, 5.322], [1.325, 5.364, 11.67], [6.093, 6.292, 10.447], [3.26, 8.761, 5.89], [0.476, 5.669, 10.332], [5.09, 1.649, 5.057], [9.194, 1.832, 6.098], [2.836, 1.838, 9.734], [2.846, 8.076, 11.297], [9.324, 9.931, 8.252], [8.425, 5.159, 10.473], [3.969, 6.852, 8.756], [2.619, 8.9, 7.368], [6.53, 4.688, 8.074], [0.147, 9.789, 11.459], [5.786, 2.715, 11.489], [3.077, 2.262, 8.2], [6.088, 8.315, 7.019], [6.265, 6.781, 6.529], [9.53, 6.245, 9.949], [1.629, 1.504, 11.958], [3.602, 1.123, 5.542], [4.223, 2.511, 11.831], [8.343, 5.433, 6.229], [1.749, 6.509, 7.73], [8.084, 9.686, 12.02], [9.811, 8.044, 13.244], [5.746, 3.326, 8.451], [9.24, 0.907, 8.922], [5.181, 7.398, 9.707], [5.972, 8.356, 8.652], [3.092, 10.142, 5.04], [4.138, 3.494, 8.3], [7.783, 7.499, 15.069], [0.927, 8.202, 21.752], [0.976, 9.953, 23.706], [5.405, 5.986, 14.415], [2.342, 9.951, 22.232], [7.409, 9.93, 20.127], [4.321, 1.456, 18.788], [7.591, 2.944, 22.25], [8.573, 6.563, 18.428], [6.179, 1.199, 21.762], [6.127, 1.068, 19.618], [1.275, 10.426, 15.104], [10.182, 4.695, 23.342], [4.32, 0.871, 14.114], [9.034, 9.949, 23.772], [6.105, 4.754, 19.607], [7.304, 8.184, 18.151], [8.702, 4.694, 21.963], [10.079, 6.37, 19.77], [7.591, 6.445, 22.25], [3.777, 9.949, 23.766], [9.036, 6.448, 23.772], [2.342, 2.95, 22.229], [10.063, 10.06, 19.634], [5.882, 8.162, 19.639], [0.326, 5.313, 12.958], [6.913, 2.938, 20.054], [7.594, 9.946, 22.246], [1.84, 1.205, 17.976], [4.011, 10.435, 16.528], [6.221, 2.944, 23.722], [6.175, 4.694, 21.764], [2.34, 6.451, 22.232], [3.457, 8.201, 21.948], [8.269, 4.831, 15.151], [8.705, 8.196, 21.958], [10.181, 8.197, 23.342], [3.314, 2.891, 17.804], [7.423, 6.415, 20.101], [6.176, 8.19, 21.763], [9.035, 2.944, 23.775], [10.183, 1.198, 23.341], [6.221, 6.443, 23.722], [0.736, 8.223, 19.572], [0.925, 4.7, 21.75], [0.757, 1.245, 19.701], [6.686, 1.516, 12.139], [9.854, 10.568, 16.882], [0.978, 2.95, 23.707], [3.432, 9.948, 18.453], [7.236, 5.055, 17.882], [4.924, 4.698, 23.344], [6.22, 9.947, 23.713], [9.387, 6.278, 14.062], [1.797, 8.668, 17.9], [3.459, 1.199, 21.946], [10.036, 2.812, 19.448], [4.924, 8.197, 23.344], [2.109, 6.632, 20.019], [4.356, 8.121, 18.226], [0.544, 4.498, 19.713], [3.455, 4.703, 21.948], [0.977, 6.448, 23.708], [8.544, 9.868, 18.26], [0.93, 1.204, 21.75], [4.925, 1.197, 23.342], [2.098, 9.954, 20.106], [7.124, 0.755, 17.924], [8.708, 1.197, 21.955], [1.037, 4.736, 16.337], [3.778, 2.95, 23.758], [3.778, 6.452, 23.763], [4.432, 4.362, 18.583], [2.133, 3.982, 11.391], [4.596, 8.288, 14.757], [0.74, 1.406, 16.195], [6.358, 7.533, 13.867], [0.606, 8.742, 16.217], [10.676, 6.452, 15.586], [3.42, 6.691, 14.687], [4.922, 6.398, 19.943], [4.878, 9.885, 19.905], [9.832, 8.092, 17.887], [2.642, 9.117, 12.464], [3.461, 6.299, 18.541], [4.817, 2.625, 16.39], [2.439, 6.559, 11.797], [7.651, 6.232, 12.699], [8.4, 3.765, 16.641], [5.33, 0.987, 15.659], [3.051, 5.862, 16.367], [9.405, 1.457, 12.124], [2.976, 9.828, 14.255], [1.813, 4.666, 18.163]]}, "run_times": ["melt and quench of 2 cells with the learned potential PET-MAD, 64 runs (166 atoms): 2,055 to 4,814 s each on 4 vCPUs (AMD EPYC, Intel Xeon).", "r²SCAN relaxation, 128 runs (166 atoms): 116 to 928 s each on 16 vCPUs (AMD EPYC, Intel Xeon).", "HSE06 single point, 4 runs (166 atoms): 445 to 542 s each on 16 vCPUs (AMD EPYC)."]}